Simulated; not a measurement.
{"formula": "GaSe", "space_group": "P-6m2", "property": "point defect", "of": {"defect": "P on Se's site", "site": ["Se", "2i", "2/3", "1/3", 0.1478]}, "method": {"name": "r²SCAN+rVV10 supercell at one k-point, searched from several starting structures in PBEsol, corrected for its size, and set against HSE06's band edges", "program": "VASP 6.6.1, with our DFT code for the band edges and the permittivity, and pydefect 0.10.1 for the correction", "known_error": "Twenty-four acceptors' levels were 0.26 eV from measured ones on average, and mostly too deep; formation energies were 0.5 eV off for Schottky and Frenkel pairs, nearly all in halides, and a like calculation of neutral oxygen vacancies was 0.8 eV off."}, "notes": ["Only the nearest neighbours are listed, so longer bonds may be left out.", "The remaining notes are on the crystal's structure and ground state.", "The gap in r²SCAN+rVV10 is typically 20 to 30% too narrow, by our tests."], "caution": "Some of these results are doubtful; see the notes after them.", "values": {"host_band_gap_eV": 1.84, "stable_charges": [0, -1], "transition_levels": [{"charges": "0/-1", "above_valence_band_eV": 0.06, "below_conduction_band_eV": 1.78, "kind": "shallow acceptor"}], "formation_energy_with_fermi_level_at_valence_band_top_eV": {"0": 1.44, "-1": 1.5}, "formation_energy_with_fermi_level_in_mid_gap_eV": 0.58, "growth_for_these_energies": {"favours_the_defect": "most", "chemical_potentials_from_elements_at_0_K_eV": {"P": -0.44, "Se": -0.77}, "in_equilibrium_with": ["solid GaP from the Materials Project"]}}, "structure": {"cell": {"a": 3.755, "c": 16.06}, "sites": [["Ga", "2g", 0, 0, 0.0757], ["Ga", "2h", "1/3", "2/3", 0.4243], ["Se", "2g", 0, 0, 0.3523], ["Se", "2i", "2/3", "1/3", 0.1478]], "relaxed_in": "r²SCAN+rVV10", "starting_structure": "a measured one from the Crystallography Open Database"}, "ground_state": {"method": "r²SCAN+rVV10", "program": "our DFT code", "energy_above_hull_meV_per_atom": 0, "magnetic_order": "none"}, "notes_on_the_results": {"notes": ["Charges from +1 to −1 were calculated, in a supercell of 56 atoms whose images lie 9.9 Å apart. There, at one mean-value k-point, away from Γ, VASP relaxed eight defect structures with PBEsol, and then, with r²SCAN+rVV10, the best at each charge that the defect held. A relaxation stops, often at its first step in the second functional, once it is predicted to gain under 4 meV more in the first or 8 meV in the second, and that gain is counted. One that runs out of steps may have up to 50 meV left. The size correction (after Kumagai and Oba) uses a static permittivity taken as 6.1 to 10.4 by axis. In our DFT code's perturbation theory with r²SCAN a polar vibration is too near zero in frequency to fix the permittivity, and that vibration is taken as real and very soft. Of two sites it is on the one that is lowest at a charge of −1, by 0.03 eV in PBEsol. Its other charges were started only there, and on another site its levels may differ.", "Aligned by the mean electrostatic potential, HSE06's valence-band top lies 0.18 eV below r²SCAN+rVV10's, and its conduction-band bottom 0.26 eV above r²SCAN+rVV10's, whose gap is 1.40 eV with the supercell's settings. Unless it is said below, a deep level stays put while those edges move, so its depth changes by that edge's shift.", "The level (0/−1) is shallow: no deeper state of its hole was found by a search that began in PBEsol, and a hydrogen-like model with a calculated band mass of 0.34 free-electron masses binds it by roughly 0.061 eV.", "At a charge of −1, it has 3 Ga at 2.33 Å, where Se had 3 Ga at 2.46 Å.", "With the Fermi level at the valence-band top, the formation energy is 2.09 eV at a charge of +1. By these runs that charge is never stable, and in a larger cell the defect may not keep it.", "With the Fermi level less than 0.34 eV below the conduction-band bottom its energy is below zero, so it would form until it had pushed the Fermi level back."]}, "run_times": {"this_property": ["Our DFT code, r²SCAN single point, 2 runs (8 atoms): 8 s (72 k-points) and 13 s (300 k-points) on 4 vCPUs (AMD EPYC).", "Our DFT code, r²SCAN single point with band energies, 3 runs (8 atoms): from 9 s (128 k-points, bands at 4 k-points) to 17 s (72 k-points, bands at 56 k-points) on 4 vCPUs (AMD EPYC), summing to 36 s.", "Our DFT code, HSE06 single point with band energies (8 atoms, 98 k-points, bands at 3 k-points): 63 s on 16 vCPUs (AMD EPYC).", "Our DFT code, r²SCAN DFPT Γ-point phonons, permittivity and Born charges with their ground state (8 atoms, 128 k-points, 432-point k-mesh for the density and further k-points of its own for the field's response): 59 s on 16 vCPUs (AMD EPYC).", "pydefect, finite-size charge corrections, 7 runs: 2 s each on 4 vCPUs (Intel Xeon), summing to 14 s.", "Its runs, timed or not, include those on the perfect crystal, and any on an element, but not those behind its hull of competing phases."]}}